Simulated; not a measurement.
{"formula": "ErMn2O5", "space_group": "Pbam", "property": "surface energy and band edges", "of": {"face": "(1 1 0)", "terminations": ["half a plane of O, with Mn at 0.66 Å beneath it as cut", "half a plane of O, with Mn at 0.28 Å beneath it as cut"]}, "method": {"name": "r²SCAN+U (U = 1.7 eV on Mn) on a slab, with HSE06 for the band edges that are marked so", "program": "our DFT code"}, "notes": ["The cut leaves half of one plane on each side, and a face that ends in a whole plane can have very different values.", "The cut breaks 12.7 Er–O (2.30 to 2.45 Å) and 8.0 Mn–O (1.91 to 2.01 Å) bonds per nm², for the two new faces together.", "The slab's two sides differ, so its energy and stress are their means, and any pair of numbers is in the order of the terminations.", "In the slab's middle, the orbitals that have a U started from the crystal's own filling. Near its faces they went on from a thinner slab's, which had started from that too. The free atoms were slightly shaken. The outer ions' other fillings weren't searched, and one may lie lower.", "The slab is bare and stoichiometric. A learned potential (PET-OMat) chose its cut and starting positions, from which r²SCAN+U relaxed it, with its middle held.", "The remaining notes are on the crystal's structure and ground state.", "Er is calculated as trivalent, with its 4f electrons held in the core, so their moment and levels are left out. Its PAW file is pslibrary's, regenerated with an added f projector that was set by agreement with VASP.", "In our tests on oxides, the gap in r²SCAN with a U missed measured ones by 0.5 eV on average, and was about as often too wide as too narrow.", "r²SCAN+U can choose the wrong magnetic order, or give one to a crystal that really has none."], "caution": "Some of these results are doubtful; see the notes after them.", "values": {"mean_surface_energy_J_per_m2": null, "ionisation_energy_eV": null, "electron_affinity_eV": null}, "structure": {"cell": {"a": 7.182, "b": 8.44, "c": 5.674}, "sites": [["Er", "4g", 0.1361, 0.3291, 0], ["Mn", "4e", 0, 0, 0.2538], ["Mn", "4h", 0.0862, 0.6514, 0.5], ["O", "4f", 0, 0.5, 0.2692], ["O", "4g", 0.1642, 0.0573, 0], ["O", "4h", 0.1509, 0.0693, 0.5], ["O", "8i", 0.1078, 0.7939, 0.2405]], "relaxed_in": "r²SCAN+U (U = 1.7 eV on Mn)", "starting_structure": "a measured one from the Crystallography Open Database", "slab": {"atoms": 192, "thickness_A": 16.4, "surface_cell": {"a": 5.67, "b": 22.17, "gamma": 90.0}}}, "ground_state": {"method": "r²SCAN+U", "program": "our DFT code", "energy_above_hull_meV_per_atom": 0, "magnetic_order_without_4f_moments": "antiferromagnetic"}, "notes_on_the_results": {"notes": ["The slab, or the cell that it's set against, may not have kept the crystal's state of spins and orbitals, since the slab has under a quarter of that cell's gap. So its figures are unreliable, and none is given as a value."], "on_the_method": {"known_error": "None applies, since it gives no value."}}, "run_times": {"this_property": ["The learned potential PET-OMat, first guess at the structure, which DFT may not use (64 atoms): 11 s on 4 vCPUs (AMD EPYC).", "The learned potential PET-OMat, screening and relaxations of candidate slabs, 5 runs: from 9 s (at most 96 atoms) to 14 min (at most 200 atoms, 8 faces) on 16 vCPUs, summing to 22 min.", "Our DFT code, r²SCAN+U relaxation in a fixed cell, 13 runs (spin-polarised): from 86 s (64 atoms, 20 k-points, 6 steps) to 21 min (128 atoms, 14 k-points, cell with vacuum, 3 steps) on 16 vCPUs, summing to 97 min.", "Our DFT code, r²SCAN+U relaxation in a fixed cell, 2 runs (spin-polarised, 7 steps): 13 min (192 atoms, 14 k-points, cell with vacuum) and 19 min (64 atoms, 360 k-points) on 32 vCPUs.", "Our DFT code, r²SCAN+U single point, 22 runs (spin-polarised): from 40 s (64 atoms, 24 k-points) to 12 min (192 atoms, 8 k-points, cell with vacuum) on 16 vCPUs, summing to 1.7 h.", "Our DFT code, r²SCAN+U single point, 7 runs (spin-polarised, cell with vacuum): from 13 min (128 atoms, 30 k-points) to 52 min (192 atoms, 30 k-points) on 32 vCPUs, summing to 3.7 h.", "Our DFT code, r²SCAN+U single point with band energies, 4 runs (spin-polarised): from 38 s (64 atoms, 12 k-points, bands at 1 k-point) to 40 min (192 atoms, 8 k-points, bands at 22 k-points, cell with vacuum) on 16 vCPUs, summing to 65 min.", "Our DFT code, r²SCAN+U single point with band energies (192 atoms, 30 k-points, bands at 14 k-points, spin-polarised, cell with vacuum): 45 min on 32 vCPUs (Intel Xeon).", "Our DFT code, HSE06 single point with band energies (64 atoms, 8 k-points, bands at 3 k-points, spin-polarised): 13 min on 32 vCPUs (AMD EPYC).", "Our DFT code, HSE06 single point, 3 runs (128 atoms, spin-polarised, cell with vacuum): from 3.2 h (3 k-points) to 6.3 h (4 k-points) on 32 vCPUs, summing to 13 h.", "Our DFT code, HSE06 single point, unfinished (64 atoms, 9 k-points, spin-polarised, cell with vacuum): 20 h on 16 vCPUs (Intel Xeon).", "Together these used 980 vCPU-hours.", "These runs were for 6 cuts of its faces together."]}}